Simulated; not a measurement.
{"formula": "C16H16N2O2Pd", "space_group": "P2_1/c", "property": "band gap", "method": {"name": "HSE06, without phonons or spin–orbit coupling, but for the values that name the coupling", "program": "dft", "known_error": ""}, "notes": ["If this gap lies between the filled and the empty d levels of Pd, excitations within that shell can absorb light far below it.", "HSE06's band edges were sought on its k-mesh, at points where the ground state's bands lie at or near their edges, and where its own levels pointed to a narrower gap. So a place that symmetry doesn't fix is usually taken from those bands, and is only rough.", "Coordinates of k are in the reciprocal axes of the conventional cell."], "structure": {"cell": {"a": 10.07, "b": 5.77, "c": 13.227, "beta": 120.8}, "sites": [["N", "4e", 0.1205, 0.1928, 0.9432], ["H", "4e", 0.1096, 0.1555, 0.6895], ["H", "4e", 0.1158, 0.6978, 0.8144], ["H", "4e", 0.2947, 0.5481, 0.511], ["H", "4e", 0.3514, 0.1699, 0.7175], ["H", "4e", 0.3714, 0.5575, 0.8581], ["H", "4e", 0.4438, 0.5995, 0.2775], ["H", "4e", 0.3954, 0.5229, 0.1336], ["H", "4e", 0.4636, 0.1687, 0.9573], ["Pd", "2a", 0, 0, 0], ["C", "4e", 0.0656, 0.101, 0.386], ["C", "4e", 0.0844, 0.5154, 0.1501], ["C", "4e", 0.16, 0.533, 0.858], ["C", "4e", 0.2024, 0.6276, 0.1471], ["C", "4e", 0.2598, 0.1169, 0.966], ["C", "4e", 0.3021, 0.0451, 0.3826], ["C", "4e", 0.3534, 0.2397, 0.9375], ["C", "4e", 0.3571, 0.5115, 0.1973], ["O", "4e", 0.1968, 0.6683, 0.6046]], "relaxed_in": "r²SCAN+rVV10", "starting_structure": "a measured one from the Crystallography Open Database"}, "values": {"band_gap_eV": 3.0, "gap_type": "indirect", "valence_top_at": "near k = (0.45, 0.46, 0.06)", "conduction_bottom_at": "Γ", "least_direct_gap_eV": 3.07, "least_direct_gap_at": "Γ", "band_gap_with_spin_orbit_eV": 2.99}, "ground_state": {"method": "r²SCAN+rVV10", "program": "dft", "energy_above_hull_meV_per_atom": 189, "band_gap_eV": 2.22, "magnetic_order": "none"}, "notes_on_the_results": {"notes": ["The gap with spin–orbit coupling is HSE06's, less the 0.01 eV that the coupling takes from the gap in r²SCAN on this structure.", "The remaining notes are on the crystal's structure and ground state.", "Its volume ends 8% smaller than in the measured structure from which it began. The calculation leaves out thermal and zero-point expansion."]}, "run_times": {"this_property": ["HSE06 single point with band energies (74 atoms, 18 k-points, bands at 8 k-points): 81 s on 32 vCPUs (Intel Xeon).", "r²SCAN single point, 2 runs (74 atoms): 9 s (18 k-points) and 22 s (72 k-points) on 16 vCPUs (Intel Xeon).", "r²SCAN single point with band energies, 3 runs (74 atoms, 18 k-points): from 16 s (bands at 27 k-points) to 38 s (bands at 42 k-points) on 16 vCPUs (Intel Xeon), summing to 85 s.", "r²SCAN+SOC single point with band energies (74 atoms, 18 k-points, with a search for the band edges over many further k-points): 41 s on 16 vCPUs (Intel Xeon).", "Together these used 85 vCPU-minutes.", "Of these, the runs added for a study of the band edges with spin–orbit coupling (methods run: r²SCAN, r²SCAN+SOC) used 42 vCPU-minutes.", "A calculation may also rest on runs that weren't added for it."]}}